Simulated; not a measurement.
{"formula": "SrAgIn", "space_group": "Pnma", "property": "relaxed structure and formation energy", "method": {"name": "r²SCAN", "program": "dft", "known_error": "On alloys and other crystals with few anions or none in our tests, it missed measured formation enthalpies by 0.05 eV per atom and volumes by 1.5% on average. Its competing phases and elements may have used any of our builds. Put on one zero, their energies agreed within 0.13 meV per atom in nine of ten, but about one magnetic run in fifty ended in another state."}, "notes": ["A learned potential took the relaxation's first steps, and DFT finished it. No distortion of lower symmetry was looked for, except any that an order of spins or orbitals brings, so the crystal may be unstable against one.", "The hull is built from a list of measured and predicted phases of these elements, in the same method. Most of those were relaxed by a learned potential and then loosely by DFT, which in a few left the potential's cell as it was.", "In our tests the cohesive energies of 22 transition metals missed by 0.4 eV per atom on average, and a compound carries its elements' errors in proportion.", "The states at the Fermi level are averaged over about 0.1 eV.", "The formation energy is relative to fcc Sr (ferromagnetic in r²SCAN, unlike the real metal; the moments lower that metal by about 8 meV per Sr atom), fcc Ag and tetragonal In."], "values": {"formation_energy_eV_per_atom": -0.443, "energy_above_hull_meV_per_atom": 16, "cohesive_energy_eV_per_atom": 2.8, "band_gap_eV": 0.0, "states_at_fermi_level_per_eV_per_atom": 0.4, "unenhanced_sommerfeld_coefficient_mJ_per_K2_per_mol_of_atoms": 0.94, "density_g_per_cm3": 6.33, "volume_Å3_per_atom": 27.14, "magnetic_order": "none", "dimensions_of_bonding": 3, "is_polar": false, "nearest_neighbours_Å": {"Ag–In": 2.91, "Sr–Ag": 3.3}, "neighbours": {"Sr": "5 Ag (3 at 3.30 and 2 at 3.47 Å), 6 In at 3.43 to 3.62 Å and 4 Sr (2 at 4.03 and 2 at 4.05 Å)", "Ag": "4 In (1 at 2.91 and 3 at 2.93 Å) and 5 Sr (3 at 3.30 and 2 at 3.47 Å)", "In": "4 Ag (1 at 2.91 and 3 at 2.93 Å), 6 Sr at 3.43 to 3.62 Å and 2 In at 3.59 Å [distorted cuboctahedron]"}, "lowest_mixture_of_other_formulas": [{"formula": "SrAg2", "space_group": "Imma", "share_of_atoms": 0.5, "formation_energy_eV_per_atom": -0.287, "structure_is_from": "the Materials Project"}, {"formula": "SrIn2", "space_group": "P6_3/mmc", "share_of_atoms": 0.5, "formation_energy_eV_per_atom": -0.621, "structure_is_from": "the Materials Project"}], "energy_above_that_mixture_meV_per_atom": 11}, "structure": {"cell": {"a": 7.771, "b": 4.846, "c": 8.647}, "sites": [["Sr", "4c", 0.0268, 0.25, 0.1847], ["Ag", "4c", 0.2851, 0.25, 0.882], ["In", "4c", 0.1545, 0.25, 0.564]], "relaxed_in": "r²SCAN", "before_relaxation": {"source": "a calculated one from the Open Quantum Materials Database", "space_group": "Pnma", "cell": {"a": 7.81, "b": 4.858, "c": 8.707}, "sites": [["Sr", "4c", 0.0232, 0.25, 0.1869], ["Ag", "4c", 0.284, 0.25, 0.8848], ["In", "4c", 0.1583, 0.25, 0.5659]]}}, "notes_on_the_results": {"notes": ["The crystal lies 16 meV per atom above another structure of this formula, one from OQMD in space group Imm2. That structure has a formation energy of −0.459 eV per atom and 27.7 Å³ per atom, and is listed with 6 atoms in its primitive cell. On its own mesh of k-points, that structure's gap is zero in r²SCAN.", "No lower state came from starting with parallel spins."]}, "run_times": {"relaxation_and_ground_state": ["The learned potential PET-MAD, first guess at the structure, which DFT may not use (12 atoms): 15 s on 4 vCPUs (Intel Xeon).", "r²SCAN single point, 4 runs (12 atoms): from 22 s (108 k-points, light settings) to 40 s (108 k-points, spin-polarised, light settings) on 4 vCPUs (Intel Xeon), summing to 1.9 min.", "r²SCAN single point (12 atoms, 280 k-points): 8 s on 16 vCPUs (AMD EPYC).", "r²SCAN relaxation (12 atoms, 128 k-points, 6 steps): 10 s on 16 vCPUs (AMD EPYC).", "r²SCAN single point with band energies (12 atoms, 144 k-points, bands at 156 k-points): 39 s on 16 vCPUs (Intel Xeon).", "Together these used 24 vCPU-minutes."]}}